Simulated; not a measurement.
{"formula": "CuInZrSe3", "space_group": "Cmcm", "property": "effective masses", "method": {"name": "r²SCAN without spin–orbit coupling or phonons, as the bare bands' conductivity masses, averaged over each edge's carriers at 300 K", "program": "The DFT code and BoltzTraP2 26.3.1"}, "notes": ["A carrier's mass is the harmonic mean over directions.", "The distance to the next band is the least at one k-point, among the states within 0.1 eV of the edge.", "The remaining notes are on the crystal's structure and ground state.", "r²SCAN puts Cu's and Ag's filled d levels too high, so such a compound's gap is typically 0.6 to 1.1 eV too narrow, and can close."], "caution": "Some of these results are doubtful; see the notes after them.", "values": {"electron_mass_mₑ": 0.64, "electron_masses_by_direction_mₑ": {"along a": 0.27, "along c": 1.3, "along b": 3.9}, "electron_density_of_states_mass_mₑ": 1.1, "effective_density_of_conduction_states_at_300_K_per_cm3": 2.7e+19, "conduction_bottom_at": "Γ", "distance_to_the_next_conduction_band_eV": 0.0, "hole_mass_mₑ": 0.38, "hole_masses_by_direction_mₑ": {"along b": 0.27, "along c": 0.39, "along a": 0.62}, "hole_density_of_states_mass_mₑ": 0.41, "effective_density_of_valence_states_at_300_K_per_cm3": 6.6e+18, "valence_top_at": "Γ", "distance_to_the_next_valence_band_eV": 0.04}, "structure": {"cell": {"a": 3.845, "b": 14.425, "c": 10.137}, "sites": [["Cu", "4c", 0, 0.4647, 0.25], ["In", "4c", 0, 0.749, 0.25], ["Zr", "4a", 0, 0, 0], ["Se", "4c", 0, 0.0691, 0.25], ["Se", "8f", 0, 0.3716, 0.0532]], "relaxed_in": "r²SCAN", "starting_structure": "a calculated one from the Alexandria database"}, "ground_state": {"method": "r²SCAN", "program": "dft", "energy_above_hull_meV_per_atom": 51, "magnetic_order": "none"}, "notes_on_the_results": {"notes": ["The gap of these bands, 0.44 eV, is well under HSE06's with spin–orbit coupling, 0.78, so a light band's mass is probably too light."], "on_the_method": {"known_error": "These bands' gap is far from HSE06's, which our tests don't cover, and a light band's mass can then be off by a factor of two or more."}}, "run_times": {"this_property": ["r²SCAN single point with band energies (12 atoms, 96 k-points, bands at 48 k-points): 28 s on 4 vCPUs (AMD EPYC).", "r²SCAN single point with band energies, 5 runs (12 atoms, 96 k-points): from 18 s (bands at 248 k-points) to 28 s (bands at 320 k-points) on 16 vCPUs (AMD EPYC), summing to 1.8 min.", "BoltzTraP2, band interpolation and Boltzmann transport (12 atoms, 5 bands, 678 irreducible k-points): 14 s on 4 vCPUs (AMD EPYC).", "Together these used 32 vCPU-minutes."]}}